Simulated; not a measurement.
{"formula": "ZnNbO3F", "space_group": "C2/m", "property": "band gap under pressure", "method": {"name": "r²SCAN, from cells of slightly less and more volume with the shape and atoms relaxed, at 0 K", "program": "dft", "known_error": "In our tests of r²SCAN on nine mostly stiff crystals without moments, the gap's dE/d ln V was on average 1.0 eV from the measured one and its dE/dP 7 meV per GPa, though a soft crystal's error per GPa can be many times that."}, "notes": ["The remaining notes are on the crystal's structure and ground state.", "In a wide-gap oxide of Ti, V, Nb, Ta, Mo or W, the gap in r²SCAN is typically 0 to 15% below the measured edge of absorption, by our tests."], "values": {"gap_slope_with_pressure_meV_per_GPa": -9.0, "gap_slope_with_log_volume_eV": 1.21, "least_direct_gap_slope_with_log_volume_eV": 1.26, "hydrostatic_bulk_modulus_GPa": 134}, "structure": {"cell": {"a": 13.351, "b": 3.801, "c": 6.634, "beta": 107.28}, "sites": [["Zn", "4i", 0.0891, 0, 0.203], ["Nb", "4i", 0.1824, 0, 0.7856], ["O", "4i", 0.0661, 0, 0.8831], ["O", "4i", 0.1286, 0, 0.5078], ["O", "4i", 0.2748, 0, 0.1481], ["F", "4i", 0.3467, 0, 0.7843]], "relaxed_in": "r²SCAN", "starting_structure": "a calculated one from the Open Quantum Materials Database"}, "ground_state": {"method": "r²SCAN", "program": "dft", "energy_above_hull_meV_per_atom": 21, "band_gap_eV": 4.16, "magnetic_order": "none"}, "notes_on_the_results": {"notes": ["With 2% less and more volume (steps of 0.02 in ln V), and the shape and atoms relaxed, the pressure changes by +2.81 and −2.56 GPa, which is a bulk modulus of 134 GPa. Each 1% of volume changes a by 0.51%, b by 0.30% and c by 0.25%, and the angles too.", "The r²SCAN gap changes by −26 meV when squeezed and by +22 meV when stretched, so dE/d ln V is 1.21 eV and dE/dP is −9.0 meV per GPa.", "The least direct gap changes by −26 meV when squeezed and by +24 meV when stretched, so its dE/d ln V is 1.26 eV and its dE/dP is −9.4 meV per GPa.", "The remaining notes are on the crystal's structure and ground state.", "The crystal's relaxation began in space group P-1 with 12 atoms in the primitive cell, and ended within 0.03 Å of the higher symmetry of space group C2/m."]}, "run_times": {"this_property": ["r²SCAN relaxation in a fixed cell, 9 runs (12 atoms, 240 k-points): from 13 s (1 step) to 40 s (5 steps) on 16 vCPUs (AMD EPYC), summing to 3.2 min.", "r²SCAN single point with band energies, 3 runs (12 atoms, 60 k-points, bands at 72 k-points): 15 to 16 s each on 4 vCPUs (AMD EPYC), summing to 47 s.", "Together these used 55 vCPU-minutes."]}}